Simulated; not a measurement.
{"formula": "SrRhGe", "space_group": "P4/nmm", "property": "relaxed structure and formation energy", "method": {"name": "r²SCAN+rVV10", "program": "dft", "known_error": "On layered crystals in our tests, it missed measured formation enthalpies by 0.08 eV per atom and volumes by 1.9% on average. Its competing phases and elements may have used one too. Put on one zero, their energies agreed within 0.13 meV per atom in nine of ten, but about one magnetic run in fifty ended in another state."}, "notes": ["The hull is built from a list of measured and predicted phases of these elements, in the same method. Most of those were relaxed by a learned potential and then loosely by DFT, which in a few left the potential's cell as it was.", "In our tests the cohesive energies of 22 transition metals missed by 0.4 eV per atom on average, and a compound carries its elements' errors in proportion.", "The states at the Fermi level are averaged over about 0.1 eV.", "Our list of phases has no other structure of this formula, so none was compared."], "caution": "Some of these results are doubtful; see the notes after them.", "structure": {"origin_choice": 2, "cell": {"a": 4.143, "c": 8.594}, "sites": [["Sr", "2c", 0.25, 0.25, 0.3074], ["Rh", "2a", 0.75, 0.25, 0], ["Ge", "2c", 0.25, 0.25, 0.8466]], "relaxed_in": "r²SCAN+rVV10", "before_relaxation": {"source": "a calculated one from the Open Quantum Materials Database", "space_group": "P4/nmm", "origin_choice": 2, "cell": {"a": 4.199, "c": 8.7}, "sites": [["Sr", "2c", 0.25, 0.25, 0.3043], ["Rh", "2a", 0.75, 0.25, 0], ["Ge", "2c", 0.25, 0.25, 0.8461]]}}, "values": {"formation_energy_eV_per_atom": -0.749, "energy_above_hull_meV_per_atom": 0, "cohesive_energy_eV_per_atom": 4.69, "band_gap_eV": 0.0, "states_at_fermi_level_per_eV_per_atom": 0.46, "unenhanced_sommerfeld_coefficient_mJ_per_K2_per_mol_of_atoms": 1.09, "density_g_per_cm3": 5.93, "volume_Å3_per_atom": 24.58, "magnetic_order": "none", "dimensions_of_bonding": 2, "is_polar": false, "nearest_neighbours_Å": {"Rh–Ge": 2.46, "Sr–Ge": 3.21}, "neighbours": {"Sr": "4 Ge at 3.21 Å, 4 Rh at 3.36 Å and 4 Sr at 4.14 Å [1 more Ge at 3.96 Å]", "Rh": "4 Ge at 2.46 Å, 4 Rh at 2.93 Å and 4 Sr at 3.36 Å", "Ge": "4 Rh at 2.46 Å and 4 Sr at 3.21 Å"}, "shortest_distances_of_other_pairs_Å": {"Ge–Ge": 3.94}, "lowest_mixture_of_other_formulas": [{"formula": "Sr3Rh2Ge2", "space_group": "Pbcm", "share_of_atoms": 0.583, "formation_energy_eV_per_atom": -0.675, "structure_is_from": "Alexandria"}, {"formula": "SrRh2Ge2", "space_group": "I4/mmm", "share_of_atoms": 0.417, "formation_energy_eV_per_atom": -0.853, "structure_is_from": "the Materials Project"}], "energy_above_that_mixture_meV_per_atom": -1}, "notes_on_the_results": {"notes": ["DFT reaches this structure both by itself and after a learned potential has taken the relaxation's first steps. No distortion of lower symmetry was looked for, except any that an order of spins or orbitals brings, so the crystal may be unstable against one.", "The strongest bonds, judged by their lengths, form layers, and the shortest contact between those is Sr–Sr at 4.42 Å.", "The formation energy is relative to fcc Sr (ferromagnetic in r²SCAN+rVV10, unlike the real metal; the moments lower it by about 8 meV per atom), fcc Rh and diamond Ge.", "The relaxed crystal is itself among the listed phases, one from OQMD.", "No lower state came from starting with parallel or opposed spins.", "The Sr–Sr contact of 4.42 Å isn't counted as a bond, but is at most 5% longer than the bonds in Sr metal, so the crystal's bonding may well be three-dimensional after all."]}, "run_times": {"relaxation_and_ground_state": ["The learned potential PET-MAD, first guess at the structure, which DFT may not use (6 atoms): 22 s on 4 vCPUs (AMD EPYC).", "r²SCAN+rVV10 single point, 9 runs (6 atoms): from 7 s (216 k-points, light settings) to 18 s (216 k-points, spin-polarised, light settings) on 4 vCPUs (AMD EPYC), summing to 1.9 min.", "r²SCAN+rVV10 single point, 4 runs (12 atoms, spin-polarised, light settings): from 15 s to 16 s (both of those: 108 k-points) on 16 vCPUs (AMD EPYC), summing to 62 s.", "r²SCAN+rVV10 relaxation, 4 runs (6 atoms): from 13 s (100 k-points, 3 steps) to 21 s (294 k-points, 7 steps) on 4 vCPUs (AMD EPYC), summing to 65 s.", "r²SCAN+rVV10 relaxation (6 atoms, 576 k-points, 6 steps): 12 s on 16 vCPUs (AMD EPYC).", "r²SCAN+rVV10 single point with band energies (6 atoms, 294 k-points, bands at 160 k-points): 10 s on 16 vCPUs (AMD EPYC).", "Together these used 36 vCPU-minutes."]}}